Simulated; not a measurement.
{"series": "Knocking atoms off bare W(110), then modified (added H: 18 in the cell, or 21.2 per nm²), along the normal", "what_changes": "the kicked atoms", "about": "These values are gathered from the members' own records, and the series may have further members that aren't given here. A pair of members is compared in the methods that have both. The methods disagree on it if two put it in opposite orders, each by more than any stated margin, and it's otherwise too close to tell if one is within that margin. Signs are counted likewise. A percentage is null where the mean size is within the margin. Agreement between methods doesn't show that they're right.", "quantities": [{"quantity": "the least kick that takes it off, in eV", "methods_and_checks": ["Molecular dynamics in r²SCAN in VASP, on few k-points, with each threshold found to within 3%. Where surfaces are compared, each has one site, chosen for its few bonds to the host, and beside a foreign atom if any is. It needn't be the easiest site. A group's atoms all get the same velocity, and the threshold for a recoil of just one of them could be quite different. A sample was searched again in other functionals. Three thresholds in r²SCAN were checked against electron-beam damage. A threshold's largest part is the energy to free an atom, which was checked by 24 elements' cohesive energies, without zero-point or spin–orbit terms. In r²SCAN those are a mean of 0.36 eV (6%) off, and the differences between elements 0.51 eV (25%), of which 94% have the right sign. The three thresholds meet the marks that were set beforehand, but those differences miss theirs, of 20%, so a comparison between elemental solids is rough."], "members": [{"member": "H from atom 42, with 2 bonds to W", "r²SCAN": 2.91}, {"member": "W from atom 38, with 14 bonds to H and W", "note": "WH₄ leaves.", "r²SCAN": 10.5}, {"member": "WH from atom 38, with 14 bonds to H and W", "note": "WH₄ leaves.", "r²SCAN": 10.7}]}, {"quantity": "the frozen removal energy, in eV", "methods_and_checks": ["In VASP, on few k-points. The energy to take the kicked atoms far away with every atom frozen, theirs and the slab's, as single points on the r²SCAN structure. The slab and the free atoms are each neutral, and each the lowest that a few starting spins led to. The other methods start from r²SCAN's electronic states, and only rVV10 has long-range dispersion. Nothing relaxes, so it's more than a desorption energy. It can't be measured."], "members": [{"member": "H from atom 42, with 2 bonds to W", "r²SCAN": 2.88, "r²SCAN+rVV10": 2.92, "PBEsol": 2.99, "RPBE": 2.64}, {"member": "W from atom 38, with 14 bonds to H and W", "r²SCAN": 11.85, "r²SCAN+rVV10": 12.24, "PBEsol": 13.11, "RPBE": 11.11}, {"member": "WH from atom 38, with 14 bonds to H and W", "r²SCAN": 11.44, "r²SCAN+rVV10": 11.87, "PBEsol": 12.69, "RPBE": 10.45}], "agreement": {"margin": 0.1, "all methods": {"on_each_member's_sign": {"agree": 3, "disagree": 0}, "on_each_pair's_order": {"agree": 3, "disagree": 0}}, "r²SCAN+rVV10 against r²SCAN": {"on_each_member's_sign": {"agree": 3, "disagree": 0}, "on_each_pair's_order": {"agree": 3, "disagree": 0}, "mean_difference": 0.287, "mean_absolute_difference_as_percent_of_the_mean_size": 3.3, "mean_absolute_difference_in_changes_between_members_as_percent_of_their_mean_size": 4.3}, "PBEsol against r²SCAN": {"on_each_member's_sign": {"agree": 3, "disagree": 0}, "on_each_pair's_order": {"agree": 3, "disagree": 0}, "mean_difference": 0.873, "mean_absolute_difference_as_percent_of_the_mean_size": 10.0, "mean_absolute_difference_in_changes_between_members_as_percent_of_their_mean_size": 12.8}, "RPBE against r²SCAN": {"on_each_member's_sign": {"agree": 3, "disagree": 0}, "on_each_pair's_order": {"agree": 3, "disagree": 0}, "mean_difference": -0.657, "mean_absolute_difference_as_percent_of_the_mean_size": 7.5, "mean_absolute_difference_in_changes_between_members_as_percent_of_their_mean_size": 8.4}}}]}